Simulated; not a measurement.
{"formula": "CaBeO2", "space_group": "P3_121", "property": "refractive index and optical absorption", "method": {"name": "r²SCAN by independent particles, moved to HSE06's gap, without excitons, local fields, phonons or spin–orbit coupling", "program": "dft", "known_error": "In our tests on 54 crystals with direct gaps over 1.2 eV, it missed the refractive index measured below the gap by 3% on average, while Abbe numbers were about a quarter too high, and absorption near the edge was often only half the measured."}, "notes": ["The onsets rest on HSE06's gap, which is too narrow in such oxides, and leave out excitons, which lower a real edge and so take back some of that error: little of it in MgO, and more than all of it in cubic Li₂O.", "The remaining notes are on the crystal's structure and ground state.", "The gap in r²SCAN is typically 20 to 30% too narrow, by our tests."], "values": {"refractive_index_at_long_wavelengths": 1.76, "electronic_permittivity": 3.08, "refractive_index_at_589_nm": 1.77, "refractive_index_at_589_nm_by_polarisation": {"across c": 1.77, "along c": 1.78}, "birefringence_at_long_wavelengths": 0.009, "birefringence_at_589_nm": 0.009, "abbe_number": 59, "onset_of_direct_absorption_at_1_per_μm_eV": 7.1, "onset_above_band_gap_eV": 0.22, "onset_of_direct_absorption_at_10_per_μm_eV": 7.38, "direct_absorption_at_589_nm_per_μm": 0, "efficiency_of_an_ideal_solar_cell_0.5_μm_thick_by_direct_absorption_percent": 0.0}, "structure": {"cell": {"a": 5.043, "c": 5.709}, "sites": [["Ca", "3a", 0.3486, 0, "1/3"], ["Be", "3b", 0.4397, 0, "5/6"], ["O", "6c", 0.1476, 0.7231, 0.9618]], "relaxed_in": "r²SCAN", "starting_structure": "a calculated one, made by putting other elements into a structure from the Materials Project or the Crystallography Open Database and relaxing it with the learned potential PET-OMat"}, "ground_state": {"method": "r²SCAN", "program": "dft", "energy_above_hull_meV_per_atom": 33, "magnetic_order": "none"}, "notes_on_the_results": {"notes": ["Every transition is moved up by 1.02 eV, which makes the least direct gap 7.07 eV, as in HSE06. The band gap in HSE06 is 6.88 eV, and without phonons nothing is absorbed between the two.", "The transition across r²SCAN's least direct gap, at Γ, is allowed: its Kane energy 2|p|²/m is 2.71 eV, as a mean over polarisations (4.1 across c and 0.00 along c). That is summed over the 2 transitions within about 0.03 eV of the lowest. Another strong transition lies only 0.05 eV higher, and isn't counted.", "The polarisations' onsets lie close together: their spread, from where one reaches 1 per μm to where all do, is 0.03 eV.", "Up to 14 eV, the mean ε₂, smoothed by 0.1 eV, has a peak of 4.6 at 9.8 eV."]}, "run_times": {"this_property": ["HSE06 single point with band energies (12 atoms, 4×4×4 k-mesh, bands at 3 k-points): 10 s on 16 vCPUs (AMD EPYC).", "r²SCAN single point with independent-particle optics (12 atoms, 144 k-points, 84 bands, k·p interpolation between the k-points): 53 s on 4 vCPUs (Intel Xeon).", "r²SCAN single point with independent-particle optics (12 atoms, 144 k-points, 1 k-point for the optics, 38 empty bands): 16 s on 4 vCPUs (Intel Xeon).", "Together these used 7.3 vCPU-minutes."]}}